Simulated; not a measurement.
{"molecule": "CF3CH=CHCF3", "what": "The cross section and rate for the ionisation of (E)-1,1,1,4,4,4-hexafluoro-2-butene by electrons, with its polarisability, in the gas", "formula": "C4H2F6", "smiles": "FC(F)(F)/C=C/C(F)(F)F", "about": "Each species is calculated as one molecule in vacuum, in its lowest form found. Molecules are chosen to fill series, and some have never been made.", "series": ["The ions of unsaturated hydrofluorocarbons with four or five carbons, in the gas"], "method": {"structure": "The lowest form found of the neutral, a singlet, from starts that the learned potential OrbMol-v2 proposed. It was relaxed in ωB97X-D3(BJ), in PySCF.", "cross_section": "The binary-encounter-Bethe (BEB) model of Kim and Rudd (Phys. Rev. A 50, 3954), a formula with no fitted constant, on the binding and kinetic energies of Hartree–Fock orbitals from PySCF 2.15.1. Those are in def2-TZVP. The level with the largest share (99%) of the orbital that ωB97X-D3(BJ)'s ion lacks is moved to ωB97M-V's vertical ionisation energy, as is any that lies above that, and the others keep Hartree–Fock's energies, which are often too deep. The rates depend strongly on those levels, so they're rougher than the peak. It's the total over all the ions that a collision gives, but leaves out excitation followed by autoionisation. Orbitals of like energies are listed together.", "on_G₀W₀'s_levels": "The same sum, on ωB97X-D3(BJ)'s orbitals in that basis, with their binding energies from PySCF's G₀W₀ (density-fitted, by analytic continuation), and with no level moved. Each estimates a band of the photoelectron spectrum, without spin–orbit coupling, though beyond about 20 eV a real band often breaks up into satellites. Levels that DFT puts deeper than 40 eV only keep DFT's energies, and are marked so. A level's make-up is Löwdin's, in the free atoms' orbitals.", "dipole_and_polarisability": "ωB97M-V without its VV10 term, in PySCF, with all electrons in x2c-TZVPPall and diffuse functions. The polarisability is the electronic part alone, from the dipole in small static fields."}, "checks_against_measurements": ["On 13 measured peak cross sections of main-group molecules (etchants, CO2 and halides of Si, Ga, Ge and Sn), BEB on Hartree–Fock's levels is off by a mean of 1.54 Å² (20.6%), and it misses the limits that were set beforehand (20% in values, 50% in their differences, and 85% of those with the right sign). Its mean signed error is -9.8%, and its largest is 3.71 Å². Its differences between related molecules are 38% off, and 10 of the 11 that are clearly not zero have the right sign. On those 13, BEB on G₀W₀'s levels is off by 22.7%, and misses the limits too. On 7 more (alcohols, oxides of nitrogen and C2H2), which are too few to judge, the two are off by 12.5% and 20.6%, or 16.1% and 19.5% with a rough value for SiMe4.", "The rates, and the cross sections away from the peak, aren't checked.", "On 240 measured photoelectron bands up to 20 eV, of 50 small closed-shell molecules with no metal (matched in order), G₀W₀ is off by a mean of 0.24 eV (1.6%) and at most 1.0 eV, which passes the limit of 3% that was set beforehand. On 58 measured first bands of closed shells, many with heavy atoms, G₀W₀ is off by a mean of 0.15 eV (1.3%) and at most 0.5 eV, which passes the limit of 3% that was set beforehand. Radicals' aren't checked.", "On 16 measured polarisabilities (of hydrides, halides, three metallocenes and OsO4), ωB97M-V is off by a mean of 0.31 Å³ (3.6%), which passes the limit of 6% that was set beforehand, as do its trends. Its mean signed error is -2.2%, and its largest is 0.93 Å³. Its differences between related molecules are 11% off, and 23 of the 23 that are clearly not zero have the right sign."], "vertical_ionisation_energy_eV": {"ωB97M-V": 11.9, "PBE0-D3(BJ)": 11.81, "r²SCAN-D4": 11.61, "B2GP-PLYP-D3(BJ)": 12.02, "CCSD(T)": 12.2}, "Hartree–Fock_orbitals_[binding_eV,kinetic_eV,electrons]": [[12.4, 33.0, 2, "moved to the ionisation energy"], [15.4, 58.9, 2], [17.2, 71.5, 2], [17.3, 47.7, 2], [18.1, 94.5, 4], [18.5, 90.8, 8], [19.7, 84.2, 8], [21.3, 51.1, 2], [22.1, 67.3, 2], [22.9, 73.0, 8], [24.4, 63.4, 2], [26.2, 76.8, 2], [28.3, 64.9, 2], [31.5, 46.9, 2], [44.9, 105.1, 8], [47.4, 91.1, 4], [307.6, 435.8, 4], [313.7, 436.5, 4], [717.1, 1013.3, 12]], "BEB_cross_section_Å²": {"12 eV": 0.00773, "15 eV": 0.268, "20 eV": 1.1, "30 eV": 4.38, "50 eV": 8.6, "70 eV": 10.5, "100 eV": 11.4, "200 eV": 10.6, "500 eV": 7.04, "1000 eV": 4.5}, "its_peak": {"eV": 116, "Å²": 11.5}, "BEB_rate_coefficient_for_Maxwellian_electrons_m³_per_s": {"kT = 2 eV": {"value": 4e-17, "with_the_methods'_highest_and_lowest_ionisation_energies": [3.5e-17, 4.7e-17]}, "kT = 3 eV": {"value": 5e-16, "with_the_methods'_highest_and_lowest_ionisation_energies": [4.6e-16, 5.5e-16]}, "kT = 5 eV": {"value": 5.2e-15, "with_the_methods'_highest_and_lowest_ionisation_energies": [5e-15, 5.4e-15]}, "kT = 10 eV": {"value": 4.3e-14, "with_the_methods'_highest_and_lowest_ionisation_energies": [4.2e-14, 4.4e-14]}}, "on_G₀W₀'s_levels": {"G₀W₀_levels_[binding_eV,kinetic_eV,electrons,make-up]": [[12.1, 39.4, 2, "85% C 2p"], [14.0, 68.7, 2, "47% F 2p, 38% C 2p"], [15.4, 81.4, 2, "77% F 2p"], [15.6, 95.9, 4, "99% F 2p"], [15.9, 70.4, 2, "61% F 2p, 23% C 2p"], [16.2, 90.4, 6, "96% F 2p"], [16.3, 66.3, 2, "54% F 2p, 30% C 2p"], [17.3, 84.8, 8, "98% F 2p"], [19.3, 49.5, 2, "37% C 2p, 34% F 2p"], [19.6, 63.6, 2, "52% F 2p, 40% C 2p"], [20.7, 75.1, 6, "71% F 2p"], [20.8, 67.1, 2, "59% F 2p, 26% C 2p"], [22.0, 65.2, 2, "49% F 2p, 27% C 2p"], [23.5, 80.5, 2, "53% F 2p"], [25.0, 65.4, 2, "29% C 2s, 26% C 2p"], [27.3, 47.7, 2, "60% C 2s, 22% C 2p"], [38.6, 105.5, 8, "82% F 2s"], [41.3, 89.4, 4, "68% F 2s, 20% C 2s"], [281.3, 435.3, 4, "99% C 1s", "DFT's"], [287.0, 435.9, 4, "100% C 1s", "DFT's"], [675.1, 1012.8, 12, "100% F 1s", "DFT's"]], "BEB_cross_section_Å²": {"15 eV": 0.249, "20 eV": 1.79, "30 eV": 5.9, "50 eV": 10.6, "70 eV": 12.6, "100 eV": 13.5, "200 eV": 12.3, "500 eV": 8.11, "1000 eV": 5.16}, "its_peak": {"eV": 110, "Å²": 13.6}, "BEB_rate_coefficient_for_Maxwellian_electrons_m³_per_s": {"kT = 2 eV": 4.8e-17, "kT = 3 eV": 6.7e-16, "kT = 5 eV": 7.2e-15, "kT = 10 eV": 5.6e-14}, "agreement": "Its first level, at 12.14 eV, is 2% above ωB97M-V's vertical ionisation energy. Its peak is 18% above that on Hartree–Fock's levels, and its rate at kT = 3 eV is 35% above theirs."}, "in_ωB97M-V": {"dipole_moment_D": 0.0, "mean_polarisability_Å³": 8.23}, "atoms_in_ωB97X-D3(BJ)_Å": "F 0.000 0.000 0.000; C 0.892 -0.956 -0.313; F 0.584 -1.401 -1.544; F 0.716 -1.973 0.543; C 2.289 -0.405 -0.286; C 3.230 -0.895 0.497; C 4.626 -0.344 0.524; F 5.518 -1.300 0.210; F 4.802 0.673 -0.332; F 4.935 0.101 1.755; H 2.465 0.427 -0.958; H 3.053 -1.725 1.171", "run_times": ["ωB97X-D3(BJ) relaxations of a neutral species, with its vibrations, and its single points in four functionals and with spin–orbit coupling, and its ions at that structure, its Hartree–Fock orbitals and its dipole in small fields, in PySCF (12 atoms): 893 s on 8 vCPUs (Intel Xeon).", "ωB97X-D3(BJ) single points of a neutral and its cation, with the neutral's Hartree–Fock orbitals and G0W0 levels, in PySCF (12 atoms): 90 s on 8 vCPUs (Intel Xeon)."]}